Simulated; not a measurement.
{"title": "On α-PdCl₂(110), one Pd atom takes 2 PMe₃", "sort": "ligand addition", "process": "A model of a step in thermal atomic layer etching. Materials and reagents are varied systematically, so this pair needn't be a known or workable etch.", "surface": "α-PdCl₂(110). The reacting atom is one of the top Pd atoms, chosen for its low coordination. It starts with 4 Cl as neighbours, of which no Cl is terminal.", "notation": "Each energy is that of its equation's right side less the left, so it's negative where energy is released. What isn't in square brackets is a gas. PMe₃ is trimethylphosphine.", "series": [{"series": "On chlorides, heavier halides and chlorinated surfaces, a metal atom takes 2 PMe₃", "what_changes": "the surface", "here": "α-PdCl₂(110)"}, {"series": "On α-PdCl₂(110), one Pd atom takes 2 of a neutral base", "what_changes": "the ligand", "here": "PMe₃"}, {"series": "On α-PdCl₂(110), one Pd atom takes one PMe₃ after another", "what_changes": "their number", "here": 2}], "method": {"slab": "The slab was cut from the crystal, at r²SCAN+rVV10's lattice, as a stoichiometric and nonpolar one whose ending the learned potential PET-MAD chose. Both its sides were relaxed in r²SCAN+rVV10 before its lowest atoms were held. For this record DFT relaxed all but the 20 held atoms of the slab's 72 (Pd₂₄Cl₄₈), in a periodic cell of 13.30 by 13.30 Å at 61° (1.55 nm²) that is 30 Å high.", "dft": "Plane-wave PAW DFT in our DFT code, with a cutoff of 570 eV (around which the plane waves fade out), a 2×2 mesh of k-points shifted from Γ by 0.5 and 0.5 of a step, Gaussian smearing of 0.02 eV and a dipole correction. Each gas is one molecule in a box, at the same cutoff. Structures were converged on r²SCAN+rVV10's own forces, to 0.03 eV/Å unless a doubt says otherwise, by our optimiser, in which a learned potential only chooses the next point. Each energy is then a single point with a search for lower electronic states, magnetic ones included. The values in HSE06-D3(BJ), rev-vdW-DF2 and RPBE are such single points on r²SCAN+rVV10's structures, and not those methods' own minima or saddles. RPBE has no dispersion term, so can put a state that dispersion binds, as it does a large adsorbed molecule, far too high.", "search": "Each changed surface was searched with the potential PET-MAD-S 1.6, learned from r²SCAN without spin, with D3(BJ) added, in 144 to 624 relaxations from random starts, short hot dynamics, ligands placed anew and hops of anions. Only forms in which every ligand is whole and bonded to the reacting atom, and no other metal atom has moved by over 1.6 Å, were counted. Those counts include a deeper search, from new starts and with more moves of anions, for the surface with 2 PMe₃ on its Pd atom and the surface without its Pd atom and 2 Cl. The vacancy was also searched without the limit on moves. Molecules' shapes and spins were searched with the learned potential OrbMol-v2. DFT relaxed the lowest one or few of each, and its own lowest is given. A lower form may exist.", "crystal": "The bulk crystal is PdCl₂ in the space group Pnnm, relaxed in r²SCAN+rVV10, with a 6×2×6 mesh of k-points."}, "known_errors": ["This sort of step hasn't been checked against measurements on surfaces.", "A search with twice the effort and another seed led DFT to a form of one of the changed surfaces over 0.1 eV lower in 11 of 46 repeated cases (by up to 1.33 eV). Those repeats were made without any deeper search. On halides, slabs with 1.5 to 2.1 times the atoms changed 12 cases' energies by 0.076 eV on average (2.1% of their mean size), and by at most 0.22. VASP, on the same structures and where it found the same total moments, changed 26 cases' energies by 0.035 eV on average (1.3% of their mean size), and by at most 0.18. A finer k-mesh changed 24 cases' energies by 0.007 eV on average (0.2% of their mean size), and by at most 0.08.", "With two or more ligands on the atom, one search alone can miss a far lower form. ", "Molecules and crystals passed our check of the changes between like cases, against measured or tabulated enthalpies, which include the vibrations that these energies lack. r²SCAN+rVV10's mean errors, with their shares of the enthalpies' mean size, were 0.17 eV (5%) for 19 sublimations of halides, 0.10 eV (9%) for 13 gaseous dimers and adducts, 0.31 eV (33%) for 9 gas reactions that each exchange two to four F for Cl (half of it from InF₃ alone) and 0.33 eV (35%) for 4 reactions that form gaseous acetylacetonates. In the first two groups its values mostly lie above the enthalpies. On r²SCAN+rVV10's structures the four shares were 4, 8, 50 and 52% in HSE06-D3(BJ); 11, 10, 39 and 46% in rev-vdW-DF2; 43, 42, 41 and 53% in RPBE; 4, 5, 35 and 24% in ωB97M-V.", "Energies are electronic ones, extrapolated to no smearing, with no zero-point, thermal or entropy terms and no spin–orbit coupling. They hold for this slab and coverage, and the slab's size wasn't varied for this case.", "These are differences between minima. No barrier was calculated, nor any decomposition of the ligands, and each gas is the one written molecule, though some would condense or form larger ones."], "values": [{"quantity": "energy to take up the last ligand", "definition": "[the surface with 1 PMe₃ on its Pd atom] + PMe₃ → [the surface with 2 PMe₃ on its Pd atom]", "eV": {"r²SCAN+rVV10": -1.66, "HSE06-D3(BJ)": -1.67, "rev-vdW-DF2": -1.53, "RPBE": -0.78}, "agreement": "The 3 methods with dispersion agree on the sign, and span 0.14 eV, or 8% of r²SCAN+rVV10's value. RPBE, without dispersion, has the same sign as r²SCAN+rVV10."}, {"quantity": "energy for the atom to leave with its ligands", "definition": "[the surface with 2 PMe₃ on its Pd atom] → [the surface without its Pd atom and 2 Cl] + PdCl₂(PMe₃)₂", "eV": {"r²SCAN+rVV10": 3.26, "HSE06-D3(BJ)": 3.58, "rev-vdW-DF2": 2.72, "RPBE": 0.07}, "agreement": "The 3 methods with dispersion agree on the sign, and span 0.86 eV, or 26% of r²SCAN+rVV10's value. RPBE, without dispersion, has the same sign as r²SCAN+rVV10."}, {"quantity": "energy for the atom to leave as its plain halide", "definition": "[the starting surface] → [the surface without its Pd atom and 2 Cl] + PdCl₂", "eV": {"r²SCAN+rVV10": 5.25, "HSE06-D3(BJ)": 5.58, "rev-vdW-DF2": 4.62, "RPBE": 2.37}, "agreement": "The 3 methods with dispersion agree on the sign, and span 0.96 eV, or 18% of r²SCAN+rVV10's value. RPBE, without dispersion, has the same sign as r²SCAN+rVV10."}, {"quantity": "energy of the whole removal from this site", "definition": "[the starting surface] + 2 PMe₃ → [the surface without its Pd atom and 2 Cl] + PdCl₂(PMe₃)₂", "eV": {"r²SCAN+rVV10": 0.07, "HSE06-D3(BJ)": 0.44, "rev-vdW-DF2": -0.2, "RPBE": -1.5}, "agreement": "The 3 methods with dispersion disagree on the sign, and span 0.64 eV. RPBE, without dispersion, has the opposite sign to r²SCAN+rVV10."}, {"quantity": "energy of the vacancy's healing", "definition": "[the surface without its Pd atom and 2 Cl] → [the surface without its Pd atom and 2 Cl, with its other metal atoms free to change sites]", "eV": {"r²SCAN+rVV10": -1.26, "HSE06-D3(BJ)": -1.17, "rev-vdW-DF2": -1.23, "RPBE": -1.37}, "agreement": "The 3 methods with dispersion agree on the sign, and span 0.09 eV, or 7% of r²SCAN+rVV10's value. RPBE, without dispersion, has the same sign as r²SCAN+rVV10."}, {"quantity": "energy of the whole removal from the bulk crystal", "definition": "[one Pd atom's share of the bulk crystal] + 2 PMe₃ → PdCl₂(PMe₃)₂", "eV": {"r²SCAN+rVV10": -2.23, "HSE06-D3(BJ)": -2.1, "rev-vdW-DF2": -2.14, "RPBE": -2.39}, "agreement": "The 3 methods with dispersion agree on the sign, and span 0.13 eV, or 6% of r²SCAN+rVV10's value. RPBE, without dispersion, has the same sign as r²SCAN+rVV10."}], "notes": ["In the search for the surface with 2 PMe₃ on its Pd atom, the learned potential met a form 0.35 eV below its own lowest, in which a ligand was no longer bonded to the reacting atom, and which DFT didn't calculate. That form was passed over, so the state may be metastable.", "With 2 PMe₃, 1 of the surface's own Cl has gone to a new site, and that state's energy includes this, on which the methods can differ much.", "For PdCl₂, a form whose total moment is 2 μB smaller lies only 0.21 eV higher in r²SCAN+rVV10. The other methods didn't calculate it.", "The energies of leaving and removal are to the vacancy at the atom's own site. Adding the energy of healing gives them once its neighbours have moved."], "states": {"about": "All of these are r²SCAN+rVV10's, unless a key names another method. An atom's number is its place in the cell, and a bonded neighbour is any atom within about 1.3 times the sum of the covalent radii. Atoms' moments are Hirshfeld's. A slab's gap and edges are those of the whole thin slab at its k-points, surface states and underside included, so they aren't the material's own. Those points omit Γ, so they can overstate even the slab's gap, and serve only to compare states. Where a molecule has no bound empty level, its LUMO is a state of its box. The dipole is the whole cell's, and is positive where its positive end is on top. Numbers differ from state to state. Positions are those of the reacting atom, its ligands and their bonded neighbours, or of the atoms around a vacancy, with the vacuum along +z.", "each": [{"state": "the starting surface", "formula": "Pd₂₄Cl₄₈", "bonded_neighbours_Å": {"Pd15": "Cl58 2.31, Cl59 2.31, Cl60 2.31, Cl69 2.31"}, "bonds_that_tie_it_to_the_surface_Å": {"Pd15": [2.31, 2.31, 2.31, 2.31]}, "bader_charges_e": {"Pd15": 0.69}, "gap_eV": {"r²SCAN+rVV10": 1.17, "HSE06-D3(BJ)": 2.55}, "band_edges_from_the_vacuum_eV": {"r²SCAN+rVV10": {"highest_filled": -6.67, "lowest_empty": -5.5}, "HSE06-D3(BJ)": {"highest_filled": -7.51, "lowest_empty": -4.96}}, "dipole_e_Å": 0.0, "positions_Å": "Pd15 13.48 4.01 14.07; Cl58 12.97 1.76 14.23; Cl59 11.26 4.66 14.22; Cl60 13.98 6.27 14.00; Cl69 15.70 3.36 14.00"}, {"state": "the surface with 1 PMe₃ on its Pd atom", "formula": "Pd₂₄PC₃H₉Cl₄₈", "other_starts_relaxed_by_dft_lie_higher_by_eV": [0.0, 0.11, 0.15], "bonded_neighbours_Å": {"Pd15": "P73 2.22, Cl69 2.33, Cl59 2.34, Cl58 2.43"}, "bonds_that_tie_it_to_the_surface_Å": {"Pd15": [2.33, 2.34, 2.43]}, "ligands'_bonds_to_metal_atoms_Å": ["PMe₃: P73–Pd15 2.22"], "rise_from_its_starting_place_Å": 1.05, "bader_charges_e": {"Pd15": 0.47, "P73": 2.09, "sum over the ligands": 0.62}, "gap_eV": {"r²SCAN+rVV10": 1.02, "HSE06-D3(BJ)": 2.28}, "dipole_e_Å": 1.04}, {"state": "the surface with 2 PMe₃ on its Pd atom", "formula": "Pd₂₄P₂C₆H₁₈Cl₄₈", "other_starts_relaxed_by_dft_lie_higher_by_eV": [0.03, 0.09], "bonded_neighbours_Å": {"Pd15": "P86 2.24, P73 2.25, Cl60 2.43, Cl58 2.43"}, "bonds_that_tie_it_to_the_surface_Å": {"Pd15": [2.43, 2.43]}, "ligands'_bonds_to_metal_atoms_Å": ["PMe₃: P73–Pd15 2.25", "PMe₃: P86–Pd15 2.24"], "rise_from_its_starting_place_Å": 1.6, "bader_charges_e": {"Pd15": 0.3, "P73": 2.0, "P86": 2.02, "sum over the ligands": 1.04}, "gap_eV": {"r²SCAN+rVV10": 0.94, "HSE06-D3(BJ)": 2.18}, "band_edges_from_the_vacuum_eV": {"r²SCAN+rVV10": {"highest_filled": -4.56, "lowest_empty": -3.62}, "HSE06-D3(BJ)": {"highest_filled": -5.25, "lowest_empty": -3.08}}, "dipole_e_Å": 1.68, "positions_Å": "Pd15 13.70 4.27 15.66; Cl58 13.70 2.42 14.08; Cl60 13.76 5.86 13.83; P73 14.07 5.98 17.06; C74 14.94 5.63 18.62; C75 15.17 7.22 16.34; C76 12.59 6.92 17.56; H77 15.91 5.18 18.38; H78 15.12 6.57 19.14; H79 14.39 4.96 19.28; H80 14.68 7.74 15.52; H81 16.06 6.73 15.96; H82 15.46 7.94 17.11; H83 12.14 7.35 16.66; H84 11.85 6.27 18.02; H85 12.87 7.72 18.24; P86 13.28 2.79 17.29; C87 14.71 2.16 18.20; C88 12.08 3.37 18.53; C89 12.47 1.27 16.72; H90 15.24 2.94 18.74; H91 15.40 1.73 17.47; H92 14.39 1.38 18.89; H93 11.86 2.57 19.24; H94 12.43 4.25 19.07; H95 11.16 3.64 18.00; H96 11.65 1.52 16.06; H97 12.10 0.72 17.58; H98 13.18 0.66 16.16"}, {"state": "PMe₃", "formula": "PC₃H₉", "bader_charges_e": {"P1": 1.6}}, {"state": "the surface without its Pd atom and 2 Cl", "formula": "Pd₂₃Cl₄₆", "other_starts_relaxed_by_dft_lie_higher_by_eV": [0.06, 0.14, 0.23, 0.41], "bonded_neighbours_Å": {"Cl57": "Pd16 2.24", "Cl66": "Pd21 2.24", "Pd16": "Cl57 2.24, Cl60 2.31, Cl59 2.38, Cl41 2.42", "Pd21": "Cl66 2.24, Cl65 2.31, Cl62 2.38, Cl40 2.42"}, "gap_eV": {"r²SCAN+rVV10": 0.56, "HSE06-D3(BJ)": 1.68}, "dipole_e_Å": -0.51, "positions_Å": "Pd16 12.09 7.14 13.87; Pd21 15.55 1.28 13.87; Cl57 14.22 6.67 14.40; Cl66 16.16 3.37 14.40"}, {"state": "PdCl₂(PMe₃)₂", "formula": "PdP₂C₆H₁₈Cl₂", "bonded_neighbours_Å": {"Pd1": "P17 2.30, P4 2.30, Cl3 2.31, Cl2 2.31"}, "bader_charges_e": {"Pd1": 0.33, "Cl2": -0.58, "Cl3": -0.58, "P4": 1.95, "P17": 1.95}, "homo_lumo_gap_eV": {"r²SCAN+rVV10": 3.02, "HSE06-D3(BJ)": 4.24}, "positions_Å": "Pd1 9.50 10.50 9.00; Cl2 11.65 11.34 8.96; Cl3 7.35 9.66 9.04; P4 8.79 12.66 9.37; C5 7.01 12.93 9.55; C6 9.50 13.38 10.88; C7 9.29 13.80 8.05; H8 6.63 12.34 10.38; H9 6.50 12.59 8.65; H10 6.80 13.99 9.71; H11 9.20 14.42 10.99; H12 10.58 13.31 10.82; H13 9.16 12.81 11.74; H14 9.00 14.82 8.30; H15 8.81 13.50 7.12; H16 10.37 13.73 7.93; P17 10.21 8.34 8.64; C18 9.50 7.61 7.13; C19 9.72 7.20 9.96; C20 12.00 8.07 8.46; H21 8.42 7.68 7.19; H22 9.81 6.57 7.03; H23 9.84 8.18 6.26; H24 8.64 7.26 10.08; H25 10.01 6.18 9.72; H26 10.19 7.51 10.89; H27 12.38 8.66 7.63; H28 12.51 8.41 9.36; H29 12.20 7.01 8.29"}, {"state": "PdCl₂", "formula": "PdCl₂", "other_starts_relaxed_by_dft_lie_higher_by_eV": [0.21], "bonded_neighbours_Å": {"Pd1": "Cl2 2.18, Cl3 2.18"}, "bader_charges_e": {"Pd1": 0.68, "Cl3": -0.34}, "moments_muB": {"molecule": 2.0, "Pd1": 1.11, "Cl2": 0.44, "Cl3": 0.44}}, {"state": "the surface without its Pd atom and 2 Cl, with its other metal atoms free to change sites", "formula": "Pd₂₃Cl₄₆", "other_starts_relaxed_by_dft_lie_higher_by_eV": [0.2], "bonded_neighbours_Å": {"Pd7": "Cl54 2.34, Cl42 2.34, Cl66 2.35, Cl57 2.35", "Cl66": "Pd21 2.31, Pd7 2.35", "Cl57": "Pd16 2.31, Pd7 2.35", "Pd21": "Cl66 2.31, Cl40 2.32, Cl62 2.32, Cl65 2.35", "Pd16": "Cl57 2.31, Cl41 2.32, Cl59 2.32, Cl60 2.35"}, "gap_eV": {"r²SCAN+rVV10": 1.15, "HSE06-D3(BJ)": 2.52}, "dipole_e_Å": -0.06}]}, "run_times": ["r²SCAN+rVV10 relaxation in our DFT code, with the learned potential PET-MAD choosing the steps, 15 runs (69 to 98 atoms): 73 to 543 s each on 16 vCPUs (AMD EPYC, Intel Xeon).", "r²SCAN+rVV10 single point in our DFT code, with a search for lower electronic states, 15 runs (69 to 98 atoms): 281 to 1,194 s each on 16 vCPUs (AMD EPYC, AMD EPYC 9755, Intel Xeon).", "search for low forms with the learned potential PET-MAD and D3(BJ), 7 runs (69 to 98 atoms): 658 to 2,581 s each on 16 vCPUs (AMD EPYC, Intel Xeon).", "search for low forms with the learned potential PET-MAD and D3(BJ) (72 atoms): 935 s on 32 vCPUs (AMD EPYC).", "rev-vdW-DF2 single point in our DFT code, with a search for lower electronic states, 5 runs (69 to 98 atoms): 170 to 520 s each on 16 vCPUs (AMD EPYC, AMD EPYC 9755, Intel Xeon).", "RPBE single point in our DFT code, with a search for lower electronic states, 5 runs (69 to 98 atoms): 154 to 378 s each on 16 vCPUs (AMD EPYC, Intel Xeon).", "HSE06-D3(BJ) single point in our DFT code, with a search for lower electronic states, 2 runs (69 to 72 atoms): 30 to 31 s each on one H200.", "HSE06-D3(BJ) single point in our DFT code, with a search for lower electronic states, 3 runs (69 to 98 atoms): 41 to 82 s each on one H100.", "search for a molecule's low forms with the learned potential OrbMol-v2, 3 runs (3 to 29 atoms): 14 to 226 s each on 8 vCPUs (AMD EPYC, Intel Xeon).", "r²SCAN+rVV10 relaxation of a molecule in our DFT code, with the learned potential OrbMol-v2 choosing the steps, 4 runs (3 to 29 atoms): 16 to 161 s each on 16 vCPUs (AMD EPYC, Intel Xeon).", "r²SCAN+rVV10 single point of a molecule in our DFT code, with a search for lower electronic states, 3 runs (3 to 13 atoms): 38 to 174 s each on 8 vCPUs (AMD EPYC).", "rev-vdW-DF2 single point of a molecule in our DFT code, with a search for lower electronic states, 2 runs (3 to 13 atoms): 22 to 48 s each on 8 vCPUs (AMD EPYC).", "RPBE single point of a molecule in our DFT code, with a search for lower electronic states, 2 runs (3 to 13 atoms): 13 to 41 s each on 8 vCPUs (AMD EPYC).", "HSE06-D3(BJ) single point of a molecule in our DFT code, with a search for lower electronic states (13 atoms): 32 s on 8 vCPUs (AMD EPYC).", "ωB97M-V single point of a molecule in our DFT code, with a search for lower electronic states (13 atoms): 83 s on 8 vCPUs (AMD EPYC).", "r²SCAN+rVV10 single point of a molecule in our DFT code, with a search for lower electronic states (29 atoms): 100 s on 16 vCPUs (Intel Xeon).", "rev-vdW-DF2 single point of a molecule in our DFT code, with a search for lower electronic states (29 atoms): 138 s on 16 vCPUs (Intel Xeon).", "RPBE single point of a molecule in our DFT code, with a search for lower electronic states (29 atoms): 43 s on 16 vCPUs (Intel Xeon).", "HSE06-D3(BJ) single point of a molecule in our DFT code, with a search for lower electronic states (29 atoms): 13 s on one H100.", "ωB97M-V single point of a molecule in our DFT code, with a search for lower electronic states (29 atoms): 28 s on one H100.", "HSE06-D3(BJ) single point of a molecule in our DFT code, with a search for lower electronic states (3 atoms): 18 s on one H200.", "ωB97M-V single point of a molecule in our DFT code, with a search for lower electronic states (3 atoms): 37 s on one H200.", "r²SCAN+rVV10 single point of the bulk crystal in our DFT code, with a search for lower electronic states (6 atoms): 10 s on 16 vCPUs (AMD EPYC).", "rev-vdW-DF2 single point of the bulk crystal in our DFT code, with a search for lower electronic states (6 atoms): 7 s on 16 vCPUs (AMD EPYC).", "RPBE single point of the bulk crystal in our DFT code, with a search for lower electronic states (6 atoms): 5 s on 16 vCPUs (AMD EPYC).", "HSE06-D3(BJ) single point of the bulk crystal in our DFT code, with a search for lower electronic states (6 atoms): 12 s on one H200."]}